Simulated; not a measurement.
{"formula": "FeNb4S8", "space_group": "C2/m", "property": "Bader charges", "method": {"name": "r²SCAN+rVV10, with Bader's analysis of the density", "program": "our DFT code", "known_error": "In our tests on over 100 crystals, our DFT code's and VASP's mean charges of an element differed by 0.01 e in the median, and by about 0.3 e at most, in perchlorates, where our DFT code's match a calculation with all the electrons."}, "notes": ["Sites are numbered by element in the order of the structure's list, and are given only where an element's atoms differ by 0.05 e or more.", "A Bader charge is not an oxidation state: in a salt it's usually smaller, and in an alloy it also counts how the atoms share the space.", "Our own script averages the atoms' charges, and gives any maximum of the density on a bond between two like atoms of a non-metal or metalloid to those atoms.", "Electrons between the atoms, as in an electride, count as an atom's unless the density has a maximum there.", "The remaining notes are on the crystal's structure and ground state.", "Without a U, r²SCAN+rVV10 can turn an insulating sulfide or selenide with moments into a metal, as r²SCAN did GaV₄S₈ in our tests, though most such metals had no gap in HSE06 either.", "r²SCAN+rVV10 can give a metal moments that are too large, or that the real one lacks, and can choose the wrong order."], "caution": "The crystal's structure or ground state is in some doubt; see the notes after the results.", "values": {"mean_charges_e": {"Fe": 1.06, "Nb": 1.61, "S": -0.94}, "charges_of_unlike_sites_e": {"S1": -0.99, "S2": -0.84, "S3": -0.86, "S4": -1.06}, "mean_basin_volumes_Å3": {"Fe": 10.1, "Nb": 12.9, "S": 21.4}}, "structure": {"cell": {"a": 24.831, "b": 3.342, "c": 5.783, "beta": 103.78}, "sites": [["Fe", "2a", 0, 0, 0], ["Nb", "4i", 0.1268, 0, 0.1324], ["Nb", "4i", 0.3745, 0, 0.3846], ["S", "4i", 0.0597, 0, 0.392], ["S", "4i", 0.1907, 0, 0.5247], ["S", "4i", 0.3107, 0, 0.981], ["S", "4i", 0.4387, 0, 0.1098]], "relaxed_in": "r²SCAN+rVV10", "starting_structure": "a calculated one from the Materials Project"}, "ground_state": {"method": "r²SCAN+rVV10", "program": "our DFT code", "energy_above_hull_meV_per_atom": 29, "magnetic_order": "antiferromagnetic"}, "notes_on_the_results": {"notes": ["The remaining notes are on the crystal's structure and ground state.", "The crystal lies 29 meV per atom above another structure of this formula, one from the Materials Project in space group P6_3/mmc.", "In its magnetic order, a distortion shifts atoms by up to 0.01 Å, which is averaged out in the structure that is given."]}, "run_times": {"this_property": ["Our DFT code, r²SCAN+rVV10 single point with Bader charges (26 atoms, 216 k-points, spin-polarised): 2.8 min on 32 vCPUs (AMD EPYC)."]}}